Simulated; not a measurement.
{"formula": "La2Ga6Al", "space_group": "P-3m1", "property": "optical response and colour of a metal", "method": {"name": "r²SCAN", "program": "dft", "known_error": "In our tests on 21 metals, its reflectance near 633 nm missed the measured one by 4 percentage points in the median, but by 19 to 28 in copper, TiN and AuAl₂, and in an earlier test by 38 in VN."}, "notes": ["The spectrum is that of independent particles, without local fields or spin–orbit coupling. The free electrons' damping isn't calculated, but taken as 0.1 eV. The transitions between bands are smeared by 0.1 eV, and their lifetimes, which would smooth peaks and dips, are left out.", "A reflectance is a flat surface's at normal incidence, and the colour is that of its mirror reflection in daylight. They and ε are means over polarisations. The film is free-standing and has that mean ε, and the sunlight is AM1.5G. The sphere is far smaller than the wavelength, and a value for a range is a mean over photon energy.", "r²SCAN misplaces the f levels of La, so the transitions from or to them are unreliable.", "The lowest plasmon is taken as the first energy at which ε₁ rises through zero with an ε₂ under 2, or under 5 if that zero is sharp. The strongest peak of energy loss can lie far higher. Over 8 eV ε₁ often grazes zero, so the plasmon can be many eV wide, and another zero could have counted. Its energy hasn't been tested against measurement."], "structure": {"cell": {"a": 6.091, "c": 5.747}, "sites": [["La", "2d", "1/3", "2/3", 0.1534], ["Ga", "6i", 0.177, 0.823, 0.6621], ["Al", "1a", 0, 0, 0]], "relaxed_in": "r²SCAN", "starting_structure": "a calculated one from the Alexandria database"}, "values": {"unscreened_plasma_energy_of_free_electrons_eV": 4.43, "least_unscreened_plasma_energy_over_polarisations_eV": 3.42, "polarisation_of_plasmon_and_onset": "across c", "lowest_plasmon_eV": 13.57, "interband_onset_eV": null, "reflectance_percent": {"450 nm": 63, "550 nm": 65, "633 nm": 64, "650 nm": 63}, "permittivity_at_633_nm": {"ε1": -2.8, "ε2": 32}, "interband_ε2": {"0.5 eV": 80, "0.75 eV": 59, "1 eV": 50, "1.25 eV": 38, "1.5 eV": 35, "2 eV": 31, "3 eV": 19, "5 eV": 6.6}, "plasmonic_quality_−ε1/ε2_at_633_nm": 0.09, "colour_CIELAB": {"L*": 84, "a*": -1, "b*": 1, "C*": 2}, "sunlight_absorbed_by_an_opaque_piece_percent": 34, "daylight_through_a_10_nm_film_percent": 14, "width_of_hyperbolic_range_eV": 0.0, "absorption_of_a_small_sphere_in_water_um2_per_um3": {"400 to 700 nm": 10, "700 to 1350 nm": 3.3}, "mean_interband_ε2_from_800_to_2500_nm": 50}, "ground_state": {"method": "r²SCAN", "program": "dft", "energy_above_hull_meV_per_atom": 34, "magnetic_order": "none"}, "notes_on_the_results": {"notes": ["The free electrons' plasma energy is 4.43 eV (4.9 across c and 3.4 along c). The plasmon is given for light polarised across c, where the crystal conducts best. With the transitions between bands, the lowest plasmon lies at 13.57 eV, where that polarisation's ε₁ rises through zero and ε₂, with the free electrons' part, is 0.18.", "For light polarised across c, the ε₂ of the transitions between bands is already over 1 at 0.3 eV, the lowest energy that is looked at, so no onset is given. A clear window, in which it stays under 1 just above the plasmon, is looked for only where the plasmon lies under 5 eV.", "At 633 nm, by axis, ε is −9.8 + 31i across c and 11 + 33i along c. Depending on the polarisation, it reflects 66% across c and 58% along c, a contrast of 9 points by the unrounded values.", "The absorption of a small sphere of it in water has no strong, clear peak between 0.5 and 5 eV, but rises to 64 μm² per μm³ by 5 eV. The sphere's plasmon needs ε₁ near −3.5 and a small ε₂.", "From 0.57 eV to 2.34 eV, ε₁ is negative for one polarisation and positive for another. But to count as hyperbolic it has to be larger in size than ε₂ in both, and no such range is 0.05 eV wide. Within that stretch it comes nearest at 1.20 eV, where ε is −22 + 47i across c and 19 + 30i along c."]}, "run_times": {"this_property": ["r²SCAN single point with independent-particle optics (9 atoms, 384 k-points, 131 bands, k·p interpolation between the k-points): 83 s on 4 vCPUs (AMD EPYC)."]}}